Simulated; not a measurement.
{"formula": "Ba7In2Se6F8", "space_group": "C2/m", "property": "Bader charges", "method": {"name": "r²SCAN, with Bader's analysis of the density", "program": "our DFT code", "known_error": "In our tests on over 100 crystals, our DFT code's and VASP's mean charges of an element differed by 0.01 e in the median, and by about 0.3 e at most, in perchlorates, where our DFT code's match a calculation with all the electrons."}, "notes": ["Sites are numbered by element in the order of the structure's list, and are given only where an element's atoms differ by 0.05 e or more.", "A Bader charge is not an oxidation state: in a salt it's usually smaller, and in an alloy it also counts how the atoms share the space.", "Our own script averages the atoms' charges, and gives any maximum of the density on a bond between two like atoms of a non-metal or metalloid to those atoms.", "The remaining notes are on the crystal's structure and ground state.", "The gap in r²SCAN is typically 20 to 30% too narrow, by our tests."], "values": {"mean_charges_e": {"Ba": 1.62, "In": 1.08, "Se": -1.11, "F": -0.85}, "charges_of_unlike_sites_e": {"Ba1": 1.74, "Ba2": 1.6, "Ba3": 1.61, "Ba4": 1.6, "Se1": -1.18, "Se2": -1.13, "Se3": -1.04}, "mean_basin_volumes_Å3": {"Ba": 25.3, "In": 20.2, "Se": 36.7, "F": 15.0}}, "structure": {"cell": {"a": 24.162, "b": 4.412, "c": 10.941, "beta": 106.85}, "sites": [["Ba", "2a", 0, 0, 0], ["Ba", "4i", 0.1721, 0, 0.24], ["Ba", "4i", 0.3654, 0, 0.0988], ["Ba", "4i", 0.4578, 0, 0.6457], ["In", "4i", 0.1716, 0, 0.624], ["Se", "4i", 0.0674, 0, 0.6336], ["Se", "4i", 0.2383, 0, 0.8496], ["Se", "4i", 0.3113, 0, 0.4994], ["F", "4i", 0.064, 0, 0.2604], ["F", "4i", 0.113, 0, 0.9968], ["F", "4i", 0.3835, 0, 0.836], ["F", "4i", 0.4766, 0, 0.1203]], "relaxed_in": "r²SCAN", "starting_structure": "a measured one from the Crystallography Open Database"}, "ground_state": {"method": "r²SCAN", "program": "our DFT code", "energy_above_hull_meV_per_atom": 0, "magnetic_order": "none"}, "run_times": {"this_property": ["Our DFT code, r²SCAN single point with Bader charges (23 atoms, 80 k-points): 20 s on 16 vCPUs (AMD EPYC)."]}}